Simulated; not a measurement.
{"formula": "GeAsSe", "space_group": "C2/m", "property": "lattice thermal conductivity", "of": {"temperature_K": 300}, "method": {"name": "the phonons' Boltzmann equation with three-phonon, four-phonon and isotope scattering, and wave-like tunnelling between branches, on forces from r²SCAN+rVV10", "program": "The DFT code, phono3py 4.13 and FourPhonon 1.3, with our own scripts for the force constants", "known_error": "In our test of r²SCAN+rVV10 near 300 K on 14 crystals of layers or chains, and none of molecules, it was typically a factor of 1.4 from the measured value, and mostly too high."}, "notes": ["The crystal is taken as perfectly ordered, and any mixing of its elements on one kind of site, as in a solid solution, would usually lower the conductivity, and greatly if their masses differ widely.", "The conductivity is a mean over directions, for the perfect lattice as it is at 0 K, whether or not that survives to this temperature.", "The force constants were fitted to the forces in 244 randomly displaced supercells, with Born charges found by perturbation theory with r²SCAN.", "Across weak bonds the value is the least sure: in three layered crystals, other random supercells moved it by 11 to 24%, and the ratio of the best direction to the worst by up to 37%.", "The strongest bonds set the cubic forces' share, which says little of a loosely held atom.", "The carriers' medians are weighted by the heat that each mode carries, and that of the free path needn't be the product of the other two. These medians follow whichever modes still carry the heat, so more scattering can raise them.", "The carriers' speed along a direction is only its part that way, and the figures that name no direction are of the mean.", "Branches are counted from the lowest at each wavevector.", "The phonons' mesh has 1,870 wavevectors, and a listed mode's share of the heat is that of all its equivalent wavevectors together. The modes nearest Γ also stand for the longer waves that the mesh misses, so their shares, and those of the lowest frequencies, depend on the mesh. The four-phonon rates are sampled at random, so the lifetime and share of a mode that is scattered mostly that way can be far off.", "Tunnelling between branches is in the conductivity, and is left out of the shares of the heat and of the medians.", "The grains' walls are taken to scatter every phonon. The values by axis within one grain have the bulk crystal's tunnelling.", "Wavevectors q are in the reciprocal axes of the conventional cell."], "caution": "The crystal's structure or ground state is in some doubt; see the notes after the results.", "values": {"conductivity_W_per_m_K": 7.6, "conductivity_by_axis_W_per_m_K": {"a": 1.5, "b": 16, "c": 5.2}, "isotopically_pure_conductivity_W_per_m_K": 8.0, "conductivity_in_100_nm_grains_W_per_m_K": 5.3, "conductivity_by_axis_within_one_100_nm_grain_W_per_m_K": {"a": 0.97, "b": 12, "c": 3.3}, "frequency_below_which_heat_is_carried_in_100_nm_grains_cm-1": {"50%": 62, "90%": 117}, "percent_of_heat_by_the_lowest_three_branches_in_100_nm_grains": 51, "lattice_thermal_diffusivity_mm2_per_s": 4.9, "isochoric_heat_capacity_MJ_per_m3_K": 1.56, "heat_carriers": {"median_free_path_nm": 32, "median_speed_km_per_s": 2.0, "median_lifetime_ps": 15, "percent_of_heat_capacity_that_carries_half_the_heat": 5.2}, "heat_carriers_along_the_best_direction": {"median_speed_km_per_s": 2.0, "median_lifetime_ps": 12, "percent_of_heat_capacity_that_carries_half_the_heat": 4.5}, "heat_carriers_along_the_worst_direction": {"median_speed_km_per_s": 1.0, "median_lifetime_ps": 25, "percent_of_heat_capacity_that_carries_half_the_heat": 0.56}, "frequency_below_which_heat_is_carried_cm-1": {"50%": 54, "90%": 108}, "percent_of_heat_by_frequency_cm-1": {"0 to 20": 10, "20 to 40": 24, "40 to 60": 22, "60 to 80": 17, "80 to 100": 12, "100 to 120": 7, "120 to 140": 4, "over 140": 3}, "percent_of_heat_by_branch": {"1": 18, "2": 22, "3": 20, "4": 7, "5": 8, "6": 9, "7 to 18": 16}, "modes_that_carry_the_most_heat": [{"branch": 3, "at": "q = (0, 1/17, 1/11)", "equivalent_wavevectors": 4, "frequency_cm-1": 27, "speed_km_per_s": 3.8, "lifetime_ps": 72, "percent_of_heat": 1.4}, {"branch": 3, "at": "q = (1/5, 1/17, 0)", "equivalent_wavevectors": 4, "frequency_cm-1": 23, "speed_km_per_s": 3.9, "lifetime_ps": 58, "percent_of_heat": 1.3}, {"branch": 3, "at": "q = (0, 0, 1/11)", "equivalent_wavevectors": 2, "frequency_cm-1": 17, "speed_km_per_s": 3.8, "lifetime_ps": 130, "percent_of_heat": 1.2}, {"branch": 2, "at": "q = (0, 0, 1/11)", "equivalent_wavevectors": 2, "frequency_cm-1": 9, "speed_km_per_s": 2.1, "lifetime_ps": 360, "percent_of_heat": 1.1}, {"branch": 3, "at": "q = (0, 1/17, 0)", "equivalent_wavevectors": 2, "frequency_cm-1": 22, "speed_km_per_s": 4.2, "lifetime_ps": 65, "percent_of_heat": 0.9}, {"branch": 3, "at": "q = (1/5, 1/17, 1/11)", "equivalent_wavevectors": 4, "frequency_cm-1": 28, "speed_km_per_s": 3.3, "lifetime_ps": 61, "percent_of_heat": 0.8}, {"branch": 2, "at": "q = (0, 1/17, 0)", "equivalent_wavevectors": 2, "frequency_cm-1": 11, "speed_km_per_s": 2.1, "lifetime_ps": 220, "percent_of_heat": 0.8}, {"branch": 3, "at": "q = (1/5, 1/17, −1/11)", "equivalent_wavevectors": 4, "frequency_cm-1": 28, "speed_km_per_s": 3.6, "lifetime_ps": 48, "percent_of_heat": 0.8}], "heat_capacity_weighted_anharmonic_linewidth_percent_of_frequency": 0.76, "cubic_forces_at_classical_thermal_displacements_percent_of_harmonic": 16, "four_phonon_percent_of_heat_carrying_phonons_scattering": 15, "tunnelling_percent_of_conductivity": 1}, "structure": {"cell": {"a": 11.511, "b": 3.84, "c": 6.773, "beta": 93.78}, "sites": [["Ge", "4i", 0.0514, 0, 0.2916], ["As", "4i", 0.4003, 0, 0.9192], ["Se", "4i", 0.1454, 0, 0.6151]], "relaxed_in": "r²SCAN+rVV10", "starting_structure": "a calculated one from the Alexandria database"}, "ground_state": {"method": "r²SCAN+rVV10", "program": "dft", "energy_above_hull_meV_per_atom": 59, "magnetic_order": "none"}, "notes_on_the_results": {"notes": ["The conductivity would be 26% higher without four-phonon scattering, and 10% lower in the relaxation-time approximation.", "Our own correction for the longest sound waves, which phono3py's mesh samples poorly, gives 5% of the conductivity.", "By the fitted force constants, the lowest optical mode at Γ is 44 cm⁻¹, moving the atoms mostly along b, with 94% of its kinetic energy on Se; and the lowest mode of the waves that double the cell, at the zone-boundary point q = (1, 0, 0), is 18 cm⁻¹, moving the atoms mostly along b, with 35% of its kinetic energy on As, 34% on Ge and 30% on Se. Under 40 cm⁻¹ the fit can be off by tens of cm⁻¹, and can hide a weak instability.", "A separate calculation of its harmonic spectrum, by frozen waves, found no imaginary mode at its own wavevectors.", "The remaining notes are on the crystal's structure and ground state.", "The crystal lies 59 meV per atom above another structure of this formula, a measured one (COD 1524563) in space group Pnna.", "At its size, the gap in r²SCAN+rVV10 is typically 20 to 40% too narrow, by our tests, and can be under half the real one."]}, "run_times": {"this_property": ["Drawing of randomly displaced supercells: 2 s on 4 vCPUs (AMD EPYC).", "r²SCAN+rVV10 single point, 100 runs: from 8 s (30 atoms, 9 k-points) to 23 s (30 atoms, 32 k-points) on 16 vCPUs (AMD EPYC), summing to 20 min.", "r²SCAN+rVV10 single point, 148 runs: from 14 s (18 atoms, 12 k-points) to 1.7 min (30 atoms, 2×2×2 k-mesh) on 4 vCPUs, summing to 70 min.", "r²SCAN DFPT permittivity and Born charges with their ground state (6 atoms, 288 k-points, further k-points of its own for the field's response): 52 s on 16 vCPUs (AMD EPYC).", "phono3py and FourPhonon, phonon Boltzmann transport with three-phonon scattering and randomly sampled four-phonon processes, after a fit of force constants to given forces (6 atoms, 1,870 three-phonon q-points): 5.2 min on 16 vCPUs (AMD EPYC).", "Together these used 12 vCPU-hours."]}}